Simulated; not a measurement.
{"formula": "ZnInGaO4", "space_group": "R3m", "property": "point defect", "of": {"defect": "interstitial B"}, "method": {"name": "r²SCAN supercell at one k-point, searched from several starting structures in PBEsol, relaxed in VASP, given its energies by single points in our DFT code, corrected for its size, and set against HSE06's band edges", "program": "VASP 6.6.1 for the supercells' structures, with our DFT code for their energies, our DFT code for the band edges and the permittivity, and pydefect 0.10.1 for the correction", "known_error": "This sort of defect wasn't checked systematically, but donors' levels deeper than 0.1 eV were 0.4 eV from measured ones on average, and anion vacancies' 0.6 eV; formation energies were 0.5 eV off for Schottky and Frenkel pairs, nearly all in halides, and a like calculation of neutral oxygen vacancies was 0.8 eV off. All those tests but the oxygen vacancies' had VASP's energies for the supercells, and not our DFT code's. The cells weren't relaxed again in our DFT code, which would usually change the energies only slightly."}, "notes": ["The remaining notes are on the crystal's structure and ground state.", "The gap of an oxide of Zn, Cd, In or tetravalent Sn in r²SCAN is often half the real one."], "caution": "Some of these results are doubtful; see the notes after them.", "structure": {"cell": {"a": 3.311, "c": 25.764}, "sites": [["Zn", "3a", 0, 0, 0], ["In", "3a", 0, 0, 0.2157], ["Ga", "3a", 0, 0, 0.4316], ["O", "3a", 0, 0, 0.0977], ["O", "3a", 0, 0, 0.3553], ["O", "3a", 0, 0, 0.5074], ["O", "3a", 0, 0, 0.9235]], "relaxed_in": "r²SCAN", "starting_structure": "a calculated one from the Materials Project"}, "values": {"host_band_gap_eV": 3.01, "stable_charges": [3, 2], "further_charges_may_be_stable": true, "transition_levels": [{"charges": "+3/+2", "above_valence_band_eV": null, "below_conduction_band_eV": null}], "formation_energy_with_fermi_level_at_valence_band_top_eV": {"+3": -5.28, "+2": null}, "formation_energy_with_fermi_level_in_mid_gap_eV": -0.77, "growth_for_these_energies": {"favours_the_defect": "most", "chemical_potentials_from_elements_at_0_K_eV": {"B": -2.21}, "in_equilibrium_with": ["the phases into which the crystal would decompose, in its place", "solid In₂O₃ from the Materials Project", "solid InO from Alexandria", "solid InBO₃ from the Materials Project"]}}, "ground_state": {"method": "r²SCAN", "program": "our DFT code", "energy_above_hull_meV_per_atom": 22, "magnetic_order": "none"}, "notes_on_the_results": {"notes": ["Charges from +3 to +1 were calculated, in a supercell of 63 atoms whose images lie 9.9 Å apart. There, at one mean-value k-point, away from Γ, VASP relaxed about 40 defect structures with PBEsol, and then, with r²SCAN, the best at each charge that the defect held. A relaxation stops, often at its first step in the second functional, once it is predicted to gain under 4 meV more in the first or 8 meV in the second, and that gain is counted. One that runs out of steps may have up to 50 meV left. The size correction (after Kumagai and Oba) uses a static permittivity of 9.4 to 13.0 by axis.", "Aligned by the mean electrostatic potential, HSE06's valence-band top lies 0.96 eV below r²SCAN's, and its conduction-band bottom 0.29 eV above r²SCAN's, whose gap is 1.76 eV with the supercell's settings. Unless it is said below, a deep level stays put while those edges move, so its depth changes by that edge's shift.", "The formation energies and levels are from single points in our DFT code with r²SCAN, at the same k-point, on the structures that VASP relaxed: the perfect cell's and the defect's at charges of +3 and +1. The elements' energies are our DFT code's too, as the chemical potentials are. The structures, the spins, the orbitals that decide which states count and the band masses are VASP's. So are r²SCAN's own gap and band edges above.", "With r²SCAN, VASP also ran the states that are stable or nearly so in a larger supercell, of 175 atoms whose images lie 12.8 Å apart, but not every run there finished and came to rest. So they all keep the first cell's energies.", "The level (+3/+2) isn't settled: at a charge of +2, no state was found that holds its electron, but with a calculated band mass of 0.23 free-electron masses that would be bound too tightly for a hydrogen-like model. It isn't known whether the defect can turn negative.", "At a charge of +3, it has 3 O at 1.39 to 1.41 Å.", "These energies put the crystal 22 meV per atom above its competing phases of other formulas, which is within the functional's error, so it is taken as level with them, which narrows the chemical potentials' range or fixes them. From its element at 0 K, whatever else that would form, it costs 2.21 eV less.", "These further numbers aren't settled. With a calculated band mass of 0.23 free-electron masses, a hydrogen-like model would bind the electron at a charge of +2 by roughly 0.26 eV, though it doesn't hold for so tight an orbit.", "Whether a charge more negative than +2 is stable isn't known, since that turns on an energy that this method can't give.", "These numbers aren't settled, and are only for information. With the Fermi level at the valence-band top, the formation energy came out at −2.52 eV or less at a charge of +2, 0.38 eV or less at +1 and 3.36 eV or less at 0. A bound isn't a run's energy, but that of the next charge with a weakly bound carrier added.", "O₂ is taken as no richer than at 1000 K and 1 bar, and all else is at 0 K. With the Fermi level less than 1.76 eV above the valence-band top its energy is below zero, so it would form until it had pushed the Fermi level back.", "The size correction reaches 1.8 eV, so the energy at a charge of +3 is less sure. Only its likeliest places were calculated, so a lower one may have been missed. Only the nearest neighbours are listed, so longer bonds may be left out. HSE06 often makes so wide a gap too narrow, by a few tenths of an eV or, in the widest, by over 2 eV, so levels may lie further from one edge or both than is given, and one just inside the true gap may be missed. The edges' error also passes into the formation energies of charged states, and of those with a shallow or localised carrier.", "The search started with this B in the crystal's open spaces, in a bond, and sharing a site with an atom of each element, though the outermost charges may have begun only in the open spaces. Where that left a charge with several likely forms, r²SCAN relaxed each, and chose among them. A lower form that none of the starts leads to isn't ruled out.", "This defect has settled charges or levels only in r²SCAN, so no other functional confirms them."]}, "run_times": {"this_property": ["Our DFT code, r²SCAN single point, 4 runs: from 4 s (7 atoms, 121 k-points) to 28 s (63 atoms, 1 k-point) on 4 vCPUs, summing to 76 s.", "Our DFT code, HSE06 single point with band energies (7 atoms, 121 k-points, bands at 3 k-points): 31 s on 16 vCPUs (AMD EPYC).", "Our DFT code, r²SCAN single point with band energies (7 atoms, 432 k-points, bands at 4 k-points): 5 s on 4 vCPUs (AMD EPYC).", "Our DFT code, r²SCAN DFPT Γ-point phonons, permittivity and Born charges with their ground state (7 atoms, 256 k-points, further k-points of its own for the field's response): 15 s on 16 vCPUs (AMD EPYC).", "pydefect, finite-size charge corrections, 47 runs: 2 to 5 s each on 4 vCPUs, summing to 2.4 min.", "Its runs, timed or not, include those on the perfect crystal, and any on an element, but not those behind its hull of competing phases."]}}